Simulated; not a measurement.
{"formula": "LaIn2Ga2", "space_group": "I4/mmm", "property": "Bader charges", "method": {"name": "r²SCAN, with Bader's analysis of the density", "program": "our DFT code", "known_error": "In our tests on over 100 crystals, our DFT code's and VASP's mean charges of an element differed by 0.01 e in the median, and by about 0.3 e at most, in perchlorates, where our DFT code's match a calculation with all the electrons."}, "notes": ["A Bader charge is not an oxidation state: in a salt it's usually smaller, and in an alloy it also counts how the atoms share the space.", "Our own script averages the atoms' charges, and gives any maximum of the density on a bond between two like atoms of a non-metal or metalloid to those atoms.", "Electrons between the atoms, as in an electride, count as an atom's unless the density has a maximum there."], "values": {"mean_charges_e": {"La": 1.4, "In": -0.11, "Ga": -0.59}, "mean_basin_volumes_Å3": {"La": 25.5, "In": 24.2, "Ga": 22.4}}, "structure": {"cell": {"a": 4.477, "c": 11.83}, "sites": [["La", "2a", 0, 0, 0], ["In", "4d", 0, 0.5, 0.25], ["Ga", "4e", 0, 0, 0.3958]], "relaxed_in": "r²SCAN", "starting_structure": "a calculated one from the Alexandria database"}, "ground_state": {"method": "r²SCAN", "program": "our DFT code", "energy_above_hull_meV_per_atom": 53, "magnetic_order": "none"}, "run_times": {"this_property": ["Our DFT code, r²SCAN single point with Bader charges (5 atoms, 864 k-points): 18 s on 4 vCPUs (AMD EPYC)."]}}